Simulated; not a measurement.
{"formula": "LaHf2Ir2", "space_group": "I4/mmm", "property": "phonon-limited electrical resistivity", "method": {"name": "Harmonic phonons and their coupling to the electrons by linear response in PBEsol, with spin–orbit coupling, and then the Boltzmann equation, whose result our own script scales to the converged plasma energy", "program": "dft", "known_error": "In our tests on 16 heavy metals it gave 0.6 to 1.3 times the measured resistivities, and typically 0.85 times."}, "notes": ["The mesh of phonons stands for a supercell 13 Å wide. The electrons' smearing of 0.4 eV, with which the phonons were calculated, can hide a weak charge-density wave. For the sums over the Fermi surface, the phonons and their coupling were interpolated onto a much denser mesh.", "The resistivity that is given without an axis is the inverse of the conductivity's mean over directions, the mean free path is a mean too, and the plasma energy a root mean square.", "In our tests on 19 superconductors, which were without spin–orbit coupling, λ in PBEsol missed the value inferred from experiment by a factor of 1.4 on average.", "It's in PBEsol since we don't run r²SCAN's linear response with spin–orbit coupling."], "caution": "Some of these results are doubtful; see the notes after them.", "values": {"resistivity_300K_microohm_cm": 50, "resistivity_by_axis_300K_microohm_cm": {"a": 43, "c": 72}, "resistivity_rise_300K_percent_per_K": 0.35, "resistivity_77K_microohm_cm": 10, "resistivity_of_8nm_wire_along_best_of_three_axes_300K_microohm_cm": 57, "current_weighted_mean_free_path_300K_nm": 3.3, "drude_lifetime_300K_fs": 8.3, "electronic_thermal_conductivity_by_wiedemann_franz_300K_W_per_m_K": 15, "plasma_energy_eV": 3.4, "plasma_energy_by_axis_eV": {"a": 3.7, "c": 2.9}, "root_mean_square_fermi_speed_1e6_m_per_s": 0.33, "states_of_both_spins_at_fermi_level_per_eV_per_atom": 0.91, "electron_phonon_coupling_lambda": 0.5, "transport_electron_phonon_coupling": 0.49, "phonon_energy_below_which_half_of_the_transport_coupling_lies_meV": 9.6, "phonon_energy_below_which_half_of_the_resistivity_at_77K_lies_meV": 8.5}, "structure": {"cell": {"a": 4.508, "c": 11.029}, "sites": [["La", "2a", 0, 0, 0], ["Hf", "4d", 0, 0.5, 0.25], ["Ir", "4e", 0, 0, 0.3803]], "relaxed_in": "r²SCAN", "starting_structure": "a calculated one from the Open Quantum Materials Database"}, "ground_state": {"method": "r²SCAN", "program": "dft", "energy_above_hull_meV_per_atom": 0, "magnetic_order": "none"}, "notes_on_the_results": {"notes": ["The values aren't for the structure given, but for the one to which it relaxes again in PBEsol without spin–orbit coupling, where its volume is 2.4% smaller.", "The density of states is averaged over much less than 0.1 eV, and a mean over that range differs from it.", "In μΩ cm, the resistivity is 1207 times the transport coupling, λ_tr, over the square of the plasma energy in eV, times 0.98 for how fully 300 K excites the phonons, and times 1.02 for the rest: the current favours the states that scatter least, and the bands change within kT of the Fermi level. The rise with temperature and the value at 77 K are by Ziman's formula, which at 77 K lay 10 to 80% above the full Boltzmann equation in our tests.", "The wire is a square one along a, the best of three directions at right angles, whose walls scatter every electron diffusely. Wires in other directions may differ: in our two tests on cubic metals, they gave up to 7% more in NiAl, and about twice as much in ReO₃.", "The mean free path isn't scaled to the converged plasma energy, and its convergence with the mesh for the Fermi surface wasn't checked. With an eighth of the points on the mesh for the Fermi surface, the resistivity comes out within 1%, and the wire's differs by under 1%. The full mesh's density of states is within 3% of the converged one. The phonons' own mesh wasn't refined. At q = (0.5, 0, 0.5) in the reciprocal axes of the cell that is given, where a distortion would double the primitive cell, the phonons are merely interpolated, so an instability there could be missed."]}, "run_times": {"this_property": ["PBEsol single point, 2 runs (5 atoms): 3 s (75 k-points) and 21 s (864 k-points) on 4 vCPUs (AMD EPYC).", "PBEsol relaxation (5 atoms, 400 k-points, 5 steps): 9 s on 4 vCPUs (AMD EPYC 9R45).", "PBEsol+SOC DFPT electron–phonon coupling with its ground state, Boltzmann resistivity and Eliashberg equations (5 atoms, 432 k-points, 16-point q-mesh, 8,192-point fine k- and q-mesh): 92 min on 60 vCPUs (AMD EPYC).", "Together these used 92 vCPU-hours."]}}